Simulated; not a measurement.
{"material": "amorphous Dy₁O₁.₀₉N₀.₂₇ on GaN", "family": "amorphous insulators on GaN and silicon carbide", "design": {"channel": "GaN", "host": "Dy", "guest": null, "share": 0.2, "nitrogen": 0.2}, "what": "one cell of amorphous Dy₁O₁.₀₉N₀.₂₇", "formula": "Dy41N11O45", "method": "Quenched from the melt with the learned potential PET-MAD, which also gave the vibrations, and relaxed with its cell in r²SCAN (our DFT code). The gap with vibrations is from one snapshot, so its difference from the gap at rest is noisy. A gap is at Γ. It passes over one filled level for every 20 anions, and up to as many empty ones that are spread over fewer than ten atoms. The optical permittivity is from r²SCAN in VASP.", "check_against_measurements": {"summary": "Barriers for holes were compared with 18 photoemission values from three groups, mostly of simple oxides on GaN. A change of insulator within one group's values was 0.63 eV off, against 1.03 eV for predicting no change, but among the metal oxides alone it was hardly better than predicting no change. Barriers for electrons failed the same check (1.6 eV off, no better than no change), and oxynitrides, the interface's own dipole and the other properties are unchecked.", "properties": {"barrier for holes": {"bar": "missed, with an error in a change of 0.63 eV, where 0.5 was allowed and predicting no change gives 1.03", "least_change_taken_as_resolved": "0.65 eV"}}, "failed": {"barrier for electrons": "an error in a change of 1.63 eV, against a bar of 0.50 and 1.60 for predicting no change"}}, "known_limit": "Against 12 measured cases on GaN and SiC, ten of this method's conduction edges were within about 0.8 eV, as often high as low. MgO's was about 3 eV too low, and that of an oxide of Al and Ti 1.5 eV too high. So a change in the barrier for electrons between insulators was no better than predicting none. Where our DFT code holds a lanthanide's 4f shell in the core, it uses pslibrary's PAW files with an added f projector. That projector was set by agreement with VASP, so a repeat in VASP isn't wholly independent.", "caveats": ["The learned potential treated Dy as Y. DFT has Dy with its 4f shell in the core, so the edges leave out any 4f levels.", "By our own rule, a cell is partly crystallised if its cations' strongest Bragg peak is over half a perfect crystal's. Glassy ones have 0.15 to 0.4 of it, and some lie between.", "The hybrid's gaps of these glasses can miss those of real films by about 2 eV either way. Silica's is 9.9 eV against a measured 8.9 (Afanas'ev and Stesmans, 2000), and MgO's barriers on GaN are 2.3 eV for holes and 0.1 for electrons, against a measured 1.2 and 2.8 (Supardan and colleagues, 2019)."], "quench_ps": 13.8, "partly_crystallised": false, "density_g_cm3": 8.349, "optical_permittivity_zz": 4.559, "gap_ev": {"r2scan": 2.262, "hse06": 3.04, "dielectric_dependent_pbe0": 3.541, "dielectric_dependent_pbe0_with_vibrations": 3.497}, "cations": {"Dy": {"anions_around": 5.951, "median_bond_angstrom": 2.301}}, "largest_force_left_ev_angstrom": 0.029, "structure_from_learned_potential": {"lattice_angstrom": [[11.49, 0.0, 0.0], [0.0, 11.49, 0.0], [0.0, 0.0, 11.49]], "sites_fractional": [["O", 0.1678, 0.7066, 0.7483], ["Dy", 0.8049, 0.4862, 0.804], ["Dy", 0.0259, 0.6909, 0.8725], ["Dy", 0.7226, 0.9259, 0.7931], ["O", 0.8192, 0.2978, 0.8158], ["O", 0.396, 0.7001, 0.8692], ["O", 0.0454, 0.7283, 0.2145], ["Dy", 0.646, 0.6433, 0.2857], ["O", 0.4898, 0.7987, 0.4125], ["Dy", 0.6822, 0.3598, 0.1194], ["N", 0.2871, 0.0668, 0.8815], ["Dy", 0.0332, 0.2884, 0.5797], ["Dy", 0.1837, 0.1461, 0.3563], ["O", 0.5425, 0.3111, 0.2195], ["O", 0.4459, 0.2739, 0.4484], ["O", 0.7779, 0.9009, 0.6119], ["O", 0.2691, 0.2731, 0.2109], ["Dy", 0.143, 0.8661, 0.1339], ["N", 0.1611, 0.4306, 0.6832], ["O", 0.455, 0.0655, 0.1063], ["O", 0.8705, 0.589, 0.9554], ["Dy", 0.9141, 0.4224, 0.3403], ["O", 0.373, 0.2426, 0.7156], ["Dy", 0.5082, 0.3563, 0.8204], ["O", 0.0844, 0.8634, 0.949], ["Dy", 0.7645, 0.1799, 0.6678], ["Dy", 0.1888, 0.6248, 0.3195], ["N", 0.1599, 0.5973, 0.9821], ["O", 0.0807, 0.1827, 0.7349], ["Dy", 0.2568, 0.8613, 0.8526], ["O", 0.8141, 0.3435, 0.4943], ["O", 0.6215, 0.5063, 0.9028], ["Dy", 0.3546, 0.6689, 0.0579], ["N", 0.773, 0.5145, 0.2069], ["Dy", 0.7005, 0.6807, 0.0042], ["Dy", 0.5033, 0.075, 0.9243], ["Dy", 0.3977, 0.3979, 0.2964], ["O", 0.2967, 0.496, 0.4274], ["N", 0.7443, 0.7187, 0.4288], ["Dy", 0.6662, 0.9053, 0.4403], ["O", 0.5936, 0.2423, 0.9504], ["O", 0.9119, 0.1324, 0.5602], ["Dy", 0.2708, 0.5572, 0.8026], ["Dy", 0.3102, 0.8889, 0.4454], ["Dy", 0.553, 0.6335, 0.7729], ["Dy", 0.9191, 0.7582, 0.3626], ["Dy", 0.941, 0.5882, 0.127], ["O", 0.3659, 0.0301, 0.3237], ["N", 0.432, 0.5222, 0.6646], ["Dy", 0.9801, 0.9562, 0.591], ["O", 0.2423, 0.7122, 0.4892], ["O", 0.8543, 0.9547, 0.3422], ["O", 0.0195, 0.4174, 0.1584], ["O", 0.9736, 0.774, 0.5441], ["O", 0.5378, 0.5226, 0.388], ["Dy", 0.8016, 0.7049, 0.6169], ["Dy", 0.8322, 0.1508, 0.3842], ["Dy", 0.276, 0.1274, 0.0803], ["N", 0.0175, 0.5691, 0.4046], ["O", 0.6072, 0.298, 0.6646], ["O", 0.9255, 0.0599, 0.0362], ["O", 0.1354, 0.0523, 0.1817], ["O", 0.8051, 0.7686, 0.1388], ["Dy", 0.3177, 0.3737, 0.5739], ["Dy", 0.1923, 0.4227, 0.0741], ["Dy", 0.2136, 0.2789, 0.8271], ["Dy", 0.9945, 0.2126, 0.1509], ["O", 0.1478, 0.994, 0.4847], ["N", 0.0092, 0.2396, 0.3474], ["O", 0.6774, 0.9917, 0.9782], ["O", 0.8635, 0.0534, 0.7995], ["N", 0.7913, 0.2068, 0.1657], ["O", 0.5365, 0.7141, 0.1248], ["O", 0.6055, 0.0701, 0.7491], ["O", 0.3074, 0.5304, 0.185], ["O", 0.316, 0.8579, 0.0411], ["Dy", 0.5312, 0.1386, 0.2981], ["Dy", 0.6377, 0.4159, 0.5221], ["Dy", 0.4184, 0.6297, 0.4966], ["Dy", 0.7837, 0.9598, 0.1523], ["N", 0.6484, 0.1092, 0.4648], ["O", 0.2018, 0.2243, 0.5285], ["O", 0.2831, 0.7882, 0.2541], ["O", 0.3845, 0.9835, 0.5969], ["N", 0.7101, 0.7382, 0.8175], ["O", 0.9362, 0.5986, 0.7164], ["Dy", 0.5017, 0.1391, 0.5913], ["Dy", 0.4494, 0.889, 0.1984], ["O", 0.6198, 0.9594, 0.2545], ["Dy", 0.2313, 0.0752, 0.6552], ["Dy", 0.0878, 0.6161, 0.5871], ["Dy", 0.0421, 0.0502, 0.8805], ["Dy", 0.7793, 0.1588, 0.9521], ["O", 0.1272, 0.2419, 0.9975], ["O", 0.1105, 0.9459, 0.7293], ["O", 0.6941, 0.5435, 0.6529], ["O", 0.3332, 0.4029, 0.9192]]}, "structure_after_r2scan": {"lattice_angstrom": [[11.42, 0.001, -0.215], [0.001, 11.523, -0.001], [-0.215, -0.001, 11.395]], "sites_fractional": [["O", 0.1649, 0.7067, 0.7489], ["Dy", 0.8051, 0.4889, 0.8059], ["Dy", 0.0248, 0.6918, 0.8723], ["Dy", 0.7219, 0.9285, 0.7953], ["O", 0.8132, 0.3009, 0.8188], ["O", 0.394, 0.7022, 0.874], ["O", 0.0471, 0.7293, 0.2144], ["Dy", 0.6412, 0.6376, 0.286], ["O", 0.4903, 0.8008, 0.4121], ["Dy", 0.6796, 0.3607, 0.1167], ["N", 0.2848, 0.0689, 0.8773], ["Dy", 0.0307, 0.287, 0.5758], ["Dy", 0.1926, 0.1483, 0.3596], ["O", 0.5518, 0.315, 0.2301], ["O", 0.4257, 0.2591, 0.4403], ["O", 0.7781, 0.9024, 0.6145], ["O", 0.2723, 0.2698, 0.2071], ["Dy", 0.1404, 0.8676, 0.1348], ["N", 0.1602, 0.4309, 0.6791], ["O", 0.4593, 0.0678, 0.1046], ["O", 0.8718, 0.5923, 0.9567], ["Dy", 0.9155, 0.419, 0.3347], ["O", 0.3785, 0.2418, 0.7192], ["Dy", 0.5102, 0.3609, 0.8153], ["O", 0.0827, 0.8651, 0.9466], ["Dy", 0.7649, 0.1775, 0.6666], ["Dy", 0.1904, 0.6225, 0.3192], ["N", 0.1591, 0.5968, 0.9835], ["O", 0.0773, 0.1831, 0.7342], ["Dy", 0.2536, 0.8619, 0.8533], ["O", 0.8226, 0.3464, 0.4945], ["O", 0.624, 0.5095, 0.905], ["Dy", 0.3477, 0.6719, 0.0649], ["N", 0.7735, 0.5174, 0.2045], ["Dy", 0.7031, 0.6815, 0.0094], ["Dy", 0.5007, 0.0818, 0.9202], ["Dy", 0.3987, 0.3948, 0.2975], ["O", 0.3016, 0.4949, 0.4287], ["N", 0.7413, 0.7192, 0.4279], ["Dy", 0.6676, 0.9064, 0.4396], ["O", 0.5914, 0.2469, 0.9529], ["O", 0.9098, 0.1312, 0.5584], ["Dy", 0.269, 0.5555, 0.8051], ["Dy", 0.3122, 0.887, 0.4433], ["Dy", 0.5494, 0.6373, 0.7804], ["Dy", 0.9142, 0.7516, 0.3577], ["Dy", 0.9465, 0.5858, 0.129], ["O", 0.3652, 0.0243, 0.3168], ["N", 0.4288, 0.5202, 0.6718], ["Dy", 0.9807, 0.9542, 0.5746], ["O", 0.2447, 0.7104, 0.4877], ["O", 0.858, 0.9556, 0.3513], ["O", 0.0227, 0.4141, 0.156], ["O", 0.9707, 0.7699, 0.5416], ["O", 0.5381, 0.5201, 0.3922], ["Dy", 0.7999, 0.7078, 0.6188], ["Dy", 0.8308, 0.1511, 0.3807], ["Dy", 0.2759, 0.1196, 0.0825], ["N", 0.0163, 0.5688, 0.3972], ["O", 0.606, 0.2998, 0.6584], ["O", 0.9241, 0.0579, 0.0394], ["O", 0.1349, 0.0513, 0.1848], ["O", 0.8086, 0.7733, 0.1439], ["Dy", 0.3147, 0.3726, 0.5752], ["Dy", 0.1943, 0.419, 0.0706], ["Dy", 0.2175, 0.2727, 0.8278], ["Dy", 0.9998, 0.2114, 0.1522], ["O", 0.1506, 0.9923, 0.4801], ["N", 0.0137, 0.2391, 0.3507], ["O", 0.6754, 0.9952, 0.9788], ["O", 0.8591, 0.0591, 0.8032], ["N", 0.7964, 0.2139, 0.1658], ["O", 0.537, 0.7145, 0.1261], ["O", 0.6061, 0.0746, 0.7493], ["O", 0.3077, 0.5271, 0.186], ["O", 0.3125, 0.8649, 0.0426], ["Dy", 0.5273, 0.1391, 0.2967], ["Dy", 0.6483, 0.4176, 0.5222], ["Dy", 0.4216, 0.6271, 0.5001], ["Dy", 0.7854, 0.9608, 0.1517], ["N", 0.6488, 0.1128, 0.4663], ["O", 0.2008, 0.2205, 0.5356], ["O", 0.2868, 0.7789, 0.2464], ["O", 0.3851, 0.9818, 0.5974], ["N", 0.7115, 0.7401, 0.8205], ["O", 0.9354, 0.5975, 0.7151], ["Dy", 0.4993, 0.1397, 0.5883], ["Dy", 0.4525, 0.8892, 0.1973], ["O", 0.6238, 0.9641, 0.2546], ["Dy", 0.2303, 0.0714, 0.6571], ["Dy", 0.0849, 0.6142, 0.5858], ["Dy", 0.0392, 0.053, 0.8788], ["Dy", 0.7777, 0.1621, 0.9534], ["O", 0.1285, 0.2361, 0.9949], ["O", 0.1047, 0.9467, 0.7257], ["O", 0.69, 0.5471, 0.6539], ["O", 0.3335, 0.403, 0.9197]]}, "run_times": ["r²SCAN and HSE06 on the channel's crystal in our DFT code (4 atoms): 11 s on 16 vCPUs (Intel Xeon).", "melt, quench and vibrations of the glass with PET-MAD, 6 runs (97 atoms): 1,680 to 1,815 s each on 4 vCPUs (AMD EPYC).", "r²SCAN relaxation of the glass in our DFT code, 6 runs (97 atoms): 115 to 648 s each on 16 vCPUs (AMD EPYC, Intel Xeon).", "levels of the glass in our DFT code, once with HSE06 and twice with dielectric-dependent PBE0, 6 runs (97 atoms): 254 to 353 s each on 16 vCPUs (AMD EPYC).", "melt and quench of the insulator on the channel with PET-MAD, 10 runs (280 atoms): 1,324 to 10,022 s each on 16 vCPUs (AMD EPYC, Intel Xeon).", "r²SCAN relaxation of the stack in our DFT code, 10 runs (370 atoms): 465 to 1,111 s each on 16 vCPUs (AMD EPYC, Intel Xeon)."]}